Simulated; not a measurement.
{"formula": "ScHfIrGa", "space_group": "P4mm", "property": "optical response and colour of a metal", "method": {"name": "r²SCAN", "program": "dft", "known_error": "In our tests on 21 metals, its reflectance near 633 nm missed the measured one by 4 percentage points in the median, but by 19 to 28 in copper, TiN and AuAl₂, and in an earlier test by 38 in VN."}, "notes": ["The spectrum is that of independent particles, without local fields or spin–orbit coupling. The free electrons' damping isn't calculated, but taken as 0.1 eV. The transitions between bands are smeared by 0.1 eV, and their lifetimes, which would smooth peaks and dips, are left out.", "A reflectance is a flat surface's at normal incidence, and the colour is that of its mirror reflection in daylight. They and ε are means over polarisations. The film is free-standing and has that mean ε, and the sunlight is AM1.5G. The sphere is far smaller than the wavelength, and a value for a range is a mean over photon energy.", "The lowest plasmon is taken as the first energy at which ε₁ rises through zero with an ε₂ under 2, or under 5 if that zero is sharp. The strongest peak of energy loss can lie far higher. Over 8 eV ε₁ often grazes zero, so the plasmon can be many eV wide, and another zero could have counted. Its energy hasn't been tested against measurement."], "values": {"unscreened_plasma_energy_of_free_electrons_eV": 4.41, "least_unscreened_plasma_energy_over_polarisations_eV": 4.07, "polarisation_of_plasmon_and_onset": "across c", "lowest_plasmon_eV": 15.31, "interband_onset_eV": null, "reflectance_percent": {"450 nm": 49, "550 nm": 50, "633 nm": 55, "650 nm": 56}, "permittivity_at_633_nm": {"ε1": -1.3, "ε2": 20}, "interband_ε2": {"0.5 eV": 36, "0.75 eV": 33, "1 eV": 30, "1.25 eV": 24, "1.5 eV": 29, "2 eV": 19, "3 eV": 13, "5 eV": 14}, "plasmonic_quality_−ε1/ε2_at_633_nm": 0.07, "colour_CIELAB": {"L*": 77, "a*": 2, "b*": 2, "C*": 3}, "sunlight_absorbed_by_an_opaque_piece_percent": 44, "daylight_through_a_10_nm_film_percent": 25, "width_of_hyperbolic_range_eV": 0.0, "absorption_of_a_small_sphere_in_water_um2_per_um3": {"400 to 700 nm": 15, "700 to 1350 nm": 4.8}, "mean_interband_ε2_from_800_to_2500_nm": 30}, "structure": {"cell": {"a": 3.331, "c": 6.412}, "sites": [["Sc", "1a", 0, 0, 0], ["Hf", "1a", 0, 0, 0.4828], ["Ir", "1b", 0.5, 0.5, 0.2531], ["Ga", "1b", 0.5, 0.5, 0.7421]], "relaxed_in": "r²SCAN", "starting_structure": "a calculated one from the Alexandria database"}, "ground_state": {"method": "r²SCAN", "program": "dft", "energy_above_hull_meV_per_atom": 101, "magnetic_order": "none"}, "notes_on_the_results": {"notes": ["The free electrons' plasma energy is 4.41 eV (4.6 across c and 4.1 along c). The plasmon is given for light polarised across c, where the crystal conducts best. That polarisation's ε₁ first rises through zero at 1.05 eV, but with an ε₂ of 28 that is too damped to count as a plasmon. The lowest zero that is sharp, or has little loss, is the plasmon at 15.31 eV.", "For light polarised across c, the ε₂ of the transitions between bands is already over 1 at 0.3 eV, the lowest energy that is looked at, so no onset is given. A clear window, in which it stays under 1 just above the plasmon, is looked for only where the plasmon lies under 5 eV.", "The absorption of a small sphere of it in water has no strong, clear peak between 0.5 and 5 eV, but rises to 39 μm² per μm³ by 5 eV. The sphere's plasmon needs ε₁ near −3.5 and a small ε₂.", "From 1.60 eV to 1.91 eV, ε₁ is negative for one polarisation and positive for another, and that is the widest of several such stretches. But to count as hyperbolic it has to be larger in size than ε₂ in both, and no such range is 0.05 eV wide. Within that stretch it comes nearest at 1.74 eV, where ε is −3.9 + 26i across c and 4.0 + 27i along c."]}, "run_times": {"this_property": ["r²SCAN single point with independent-particle optics (4 atoms, 810 k-points, 405-point k-mesh for the optics, 72 bands, k·p interpolation between the k-points): 37 s on 4 vCPUs (AMD EPYC)."]}}